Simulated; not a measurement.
{"formula": "FeGe", "space_group": "Pnma", "property": "Bader charges", "method": {"name": "r²SCAN, with Bader's analysis of the density", "program": "our DFT code", "known_error": "In our tests on over 100 crystals, our DFT code's and VASP's mean charges of an element differed by 0.01 e in the median, and by about 0.3 e at most, in perchlorates, where our DFT code's match a calculation with all the electrons."}, "notes": ["A Bader charge is not an oxidation state: in a salt it's usually smaller, and in an alloy it also counts how the atoms share the space.", "Our own script averages the atoms' charges, and gives any maximum of the density on a bond between two like atoms of a non-metal or metalloid to those atoms.", "Electrons between the atoms, as in an electride, count as an atom's unless the density has a maximum there.", "The remaining notes are on the crystal's structure and ground state.", "r²SCAN puts the magnetic metals Cr, Fe and Co too low in energy beside many of their compounds, so one that has been made can seem unstable, most of all where that element is among its competing phases.", "r²SCAN can give a metal moments that are too large, or that the real one lacks, and can choose the wrong order."], "caution": "The crystal's structure or ground state is in some doubt; see the notes after the results.", "values": {"mean_charges_e": {"Fe": 0.21, "Ge": -0.21}, "mean_basin_volumes_Å3": {"Fe": 11.7, "Ge": 15.9}}, "structure": {"cell": {"a": 5.67, "b": 3.259, "c": 5.979}, "sites": [["Fe", "4c", 0.0055, 0.25, 0.1705], ["Ge", "4c", 0.1767, 0.25, 0.5772]], "relaxed_in": "r²SCAN", "starting_structure": "a calculated one from the Alexandria database"}, "ground_state": {"method": "r²SCAN", "program": "our DFT code", "energy_above_hull_meV_per_atom": 113, "magnetic_order": "ferromagnetic"}, "notes_on_the_results": {"notes": ["The remaining notes are on the crystal's structure and ground state.", "Another structure of this formula, one from the Materials Project in space group P6/mmm, lies 54 meV per atom below the crystal."]}, "run_times": {"this_property": ["Our DFT code, r²SCAN single point with Bader charges (8 atoms, 792 k-points, spin-polarised): 36 s on 16 vCPUs (AMD EPYC)."]}}